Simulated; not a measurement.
{"film": "amorphous InGaZnO₄ (cooled at 270 K/ps)", "defect": "one added H", "method": "Plane-wave PAW DFT in VASP 6.6.1, with the potentials In_d, Ga_d_GW, Zn, O and H, at 450 eV, in a periodic amorphous cell of about 72 metal atoms, made self-consistent at the one k-point (¼, ¼, ¼). Each run begins with a rough one in PBEsol, which in a charged cell gives a BRMIX warning, as it starts from neutral atoms. Every run is a single point at a structure that r²SCAN relaxed in our DFT code, in a cell that a learned potential had quenched. A defect's structure is a minimum from a search about one site. It needn't be the lowest there, nor its charge the stable one. The cell has one defect for about 100 O, and a uniform background cancels any charge. Its O are matched to the perfect film's by the least movement, which also names any vacant site, and a distance from the defect is from the nearest of that site and its H. r²SCAN and LAK are meta-GGAs, and HSE06 is a screened hybrid. A shift is a core electron's binding energy, as XPS sees it, less its element's mean in the perfect cell. An initial-state shift has no hole, and is that of the depth of r²SCAN's 1s level, for the metals too. A shift with the hole comes from the cost in total energy of taking an electron from one atom's O 1s, In 3d, Ga 2p or Zn 2p shell and out of the cell, while the valence electrons relax, without spin, and the atoms and the other core electrons are held. That cost less the 1s level's depth is set against its mean over eight O, or two atoms of that metal, drawn at random from the perfect cell, and the difference is added to the initial-state shift. A defect's cell is aligned with the perfect one on the levels of the half of the atoms that lie furthest from the defect. The atoms described are any hydroxyl's O, the nearest metal to any H on metal and, where electrons are trapped, the nearby metal or pair of metals whose spheres gain most s electrons in r²SCAN. Beside an H, those must also match the metals that hold the electrons in our DFT code. If that leaves no O or no metal, the most changed one is added, which is that within 4 Å whose 1s level the defect moves most, up or down. In, Ga and Zn count as bonded to O within 2.65, 2.35 and 2.5 Å, and to H within 2.45, 2.2 and 2.25, and H to O within 1.3.", "film's_making": "The film is modelled by 8 cubic, periodic and stoichiometric cells of 168 atoms, with no surface and no hydrogen of their own. A learned potential cooled each from a melt, at 270 K/ps from 1,900 to 700 K, at no pressure. r²SCAN relaxed the cells to zero pressure, though a cube keeps a shear stress of about 1 GPa, and aged them: it put a vacancy (neutral, and +2) or a proton at each O, or a hydride beside each metal atom, relaxed, undid that and relaxed again, and kept any form that was over 0.04 eV lower with no O–O or metal–metal bond. A wider search can still find lower ones. A sputtered or ALD film isn't made so, and its structure may differ.", "known_errors": "An initial-state shift can have the wrong sign beside a defect: in our first 450 or so defects, r²SCAN's hole added 0.4 to 1.0 eV at a hydroxyl, and took 0.3 to 1.0 eV from a metal with trapped electrons, 0.2 ± 0.1 from a hydride's metal and 0.1 ± 0.2 from an O beside a vacancy. Beside a charged defect that was alone, with no free carriers, the shifts would be roughly 0.2 eV higher for each positive charge and lower for each negative one, which can be 100% of them, and that isn't added. The few drawn atoms leave the zero of the shifts with a hole unsure by about 0.04 eV, or 8% of a shift of 0.5 eV. In five defects' cells, a cutoff of 600 eV or four k-points moved r²SCAN's shifts by at most 0.01 eV, or 2% of their mean size. Between gases, such shifts were within about 5% of those of PySCF with all electrons, though each metal had only two or three gases. No larger cell was tried, and no second code has repeated a film.", "lab_check": "Against hydroxyls' measured O 1s shifts in eight crystalline hydroxides and oxyhydroxides, r²SCAN's were 14% (0.16 eV) off on average, mostly too small, which passes our bar of 25%. LAK's and HSE06's were 12% off. In amorphous InGaZnO₄, ZnGa₂O₄ and ZnAl₂O₄, seven separations of O 1s from a metal's line, less the same in that metal's own oxide, were 92% (0.23 eV) off in r²SCAN, which misses that bar, though the sources themselves scatter by 0.1 to 0.3 eV. The shifts of metal–metal bonds in GaSe and InSe had the right sign and were 33% too small, but are too few for a test. No shift at a vacancy or a hydride was checked.", "series": "XPS shifts: added H atoms in amorphous InGaZnO₄ (cooled at 270 K/ps)", "cell": {"name": "cell 4, site 79", "atoms_with_no_defect": "In24 Ga24 Zn24 O96", "side_Å": 12.87, "film's_density_g/cm³": 5.75}, "charge": "−1", "hydrogen_is": "a hydroxyl", "atoms_within_4_Å_of_the_defect_or_described_below,_by_their_numbers_in_this_cell,_xyz_in_Å": "H 168: 0.00 0.00 0.00; O 122: -0.78 0.03 -0.70; O 99: 1.02 0.27 1.02; Ga 39: 1.24 1.80 0.15; In 4: -1.67 -1.95 -0.43; O 119: 1.35 1.45 -1.70; In 13: -2.08 1.64 -0.04; O 73: -1.09 -1.97 1.68; O 149: -0.27 2.81 0.54; Zn 68: 2.68 -0.62 0.88; O 113: 2.56 -1.35 -0.93; O 79: -2.94 0.46 1.55; In 16: -0.32 1.74 -2.93; In 9: 2.25 -0.30 -2.63; Ga 26: -2.09 -0.72 2.69; Ga 38: 0.45 -2.97 2.01; O 100: -1.59 2.83 -1.73; O 93: 2.18 -2.10 2.21; O 161: 1.12 -3.60 0.29; In 15: -3.12 -0.74 -2.57", "about_this_form": ["A wider search in r²SCAN has since found a lower form at this site and charge.", "In r²SCAN this form's highest filled level lies over the conduction edge or within 0.3 eV of it, so in a larger cell the band may take its electrons.", "Its H is bonded as at charge +1, and metals nearby trap the two further electrons. Except in Ga-rich films with no In, such forms nearly always lie over their site's form at +1 in HSE06, even with the Fermi level at the conduction edge."], "atoms": [{"line": "O 1s of atom 122", "is": "a hydroxyl's O", "neighbours_(and_how_many_O_each_metal_has)": "In at 2.17 Å (6 O), In at 2.19 Å (3 O); H at 1.048 Å", "from_the_defect_Å": 1.05, "in_the_perfect_film": "In at 2.09 Å (6 O), In at 2.15 Å (6 O), In at 2.23 Å (6 O)", "moved_from_there_Å": 0.83, "initial-state_shift_in_r²SCAN_eV": -0.11, "of_which_the_change_from_the_perfect_film_eV": 0.0, "shift_with_the_hole_eV": {"r²SCAN": 0.0, "LAK": 0.09, "HSE06": -0.04}}, {"line": "In 3d of atom 4", "is": "a metal with a share of the trapped electrons", "neighbours": "O at 2.16, 2.19 and 2.19 Å; nearest metal In at 2.85 Å", "from_the_defect_Å": 2.6, "in_the_perfect_film": "O at 2.09, 2.17, 2.22, 2.25, 2.35 and 2.45 Å; nearest metal Ga at 3.01 Å", "moved_from_there_Å": 1.51, "s_electrons_gained_in_r²SCAN": 0.26, "initial-state_shift_in_r²SCAN_eV": 0.73, "of_which_the_change_from_the_perfect_film_eV": 0.24, "shift_with_the_hole_eV": {"r²SCAN": 0.08, "LAK": 0.08, "HSE06": 0.06}}, {"line": "In 3d of atom 15", "is": "a metal with a share of the trapped electrons", "neighbours": "O at 2.11, 2.14, 2.16 and 2.19 Å; nearest metal In at 2.85 Å", "from_the_defect_Å": 4.11, "in_the_perfect_film": "O at 2.07, 2.13, 2.15, 2.18, 2.19 and 2.62 Å; nearest metal Ga at 3.03 Å", "moved_from_there_Å": 0.23, "s_electrons_gained_in_r²SCAN": 0.08, "initial-state_shift_in_r²SCAN_eV": 0.28, "of_which_the_change_from_the_perfect_film_eV": 0.22, "shift_with_the_hole_eV": {"r²SCAN": -0.28, "LAK": -0.33, "HSE06": -0.34}}], "other_atoms_within_4_Å": {"columns": "the atom (and its neighbours), its distance from the defect in Å, its initial-state shift in r²SCAN, and the change in that from the perfect film, in eV", "rows": ["O 99 (GaZn, was InGaZn) 1.47 -1.12 -0.68", "Ga 39 (4 O) 2.19 -0.21 -0.17", "O 119 (In3Ga) 2.61 0.24 -0.06", "In 13 (6 O) 2.65 -0.11 0.02", "O 73 (InGa2) 2.81 0.87 0.26", "O 149 (In3Ga) 2.87 0.20 -0.01", "Zn 68 (4 O) 2.89 -0.25 -0.66", "O 113 (InGaZn, was In2GaZn) 3.05 -0.27 -0.77", "O 79 (InGaZn2) 3.35 0.25 0.04", "In 16 (5 O) 3.42 0.04 0.03", "In 9 (6 O) 3.47 -0.30 -0.05", "Ga 26 (4 O) 3.48 0.35 0.17", "Ga 38 (5 O) 3.61 0.58 0.00", "O 100 (In3Zn) 3.68 -0.13 0.01", "O 93 (InGa2Zn) 3.75 0.66 -0.06", "O 161 (InGa2, was In2Ga2) 3.79 -0.18 -0.20"]}, "initial-state_shifts_in_r²SCAN_of_the_cell's_95_O_other_than_a_hydroxyl's": {"mean_change_from_the_perfect_film_of_the_9_within_4_Å_eV": -0.16, "greatest_eV": {"here": 0.87, "at_the_same_sites_in_the_perfect_film": 0.72}, "number_over_+0.8_eV": {"here": 1, "at_the_same_sites_in_the_perfect_film": 0}}, "rough_addition_to_the_shifts_beside_the_defect_if_it_were_alone,_with_no_background_or_free_carriers,_as_a_point_charge_in_the_film's_calculated_static_permittivity_eV": -0.22, "mean_seconds_for_one_hole_on_16_vCPUs,_with_the_last_two_starting_from_r²SCAN's_orbitals": {"the start in PBEsol": 248, "r²SCAN": 479, "LAK": 595, "HSE06": 2902}, "run_times": ["r²SCAN ground state, with core levels and field gradients, in VASP, 2 runs (168 to 169 atoms): 585 to 773 s each on 16 vCPUs (AMD EPYC, Intel Xeon).", "single points with a core hole in r²SCAN, then LAK, then HSE06, in VASP, 3 runs (169 atoms): 4,134 to 4,398 s each on 16 vCPUs (AMD EPYC, Intel Xeon).", "LAK ground state, with core levels and field gradients, in VASP (169 atoms): 875 s on 16 vCPUs (AMD EPYC).", "HSE06 ground state, with core levels and field gradients, in VASP (169 atoms): 3,331 s on 16 vCPUs (Intel Xeon)."]}